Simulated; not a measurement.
{"formula": "Fe13Ir3", "space_group": "Amm2", "property": "orbital make-up of the electronic states", "method": {"name": "r²SCAN, with Löwdin's projections of the states", "program": "our DFT code", "known_error": "In our tests on 61 crystals, our DFT code and VASP agreed within 0.05 eV on a centre and 1 point on a share nine times in ten, but another choice of orbitals often changes a share by 10 to 60% of itself, and typically moves a centre by 0.1 eV, or by 0.3 for an early metal's d and 0.7 for a metal's p."}, "notes": ["Our DFT code projects the states on free atoms' orbitals, made orthogonal by Löwdin's method, and our own script averages over energy, so counts and shares are approximate.", "A shell's centre is the mean energy of the middle 80% of its filled states, over all its element's atoms, and its marks are the means around their 10% and 90% points. Its count includes its share of the bonds, so a formally empty shell has one too.", "Energies are from the Fermi level, and states are counted down to −12 eV. A shell may have gaps between its marks, so its centre is a mean and needn't be a level. Weight in a distant band can pull a mark far out, and the centre too.", "Densities of states are of both spins, and are converged to about 5%, except beside narrow peaks and in dips. Those at the Fermi level are averaged over about 0.1 eV, so beside a steep edge they take in its tail.", "The rest of the states lies in shells that aren't named, such as most elements' outer s, or in no orbital, as between the atoms. Most metals' empty p shells aren't projected on, so their neighbours' counts and shares take in part of that weight.", "These states are calculated without spin–orbit coupling, which would split Ir 5d.", "The remaining notes are on the crystal's structure and ground state.", "r²SCAN puts the magnetic metals Cr, Fe and Co too low in energy beside many of their compounds, so one that has been made can seem unstable, most of all where that element is among its competing phases.", "The magnetic orders were compared without spin–orbit coupling, which is strong on Ir, and can change which is lowest.", "r²SCAN can give a metal moments that are too large, or that the real one lacks, and can choose the wrong order."], "caution": "The crystal's structure or ground state is in some doubt; see the notes after the results.", "structure": {"cell": {"a": 5.813, "b": 8.253, "c": 8.285}, "sites": [["Fe", "2a", 0, 0, -0.0006], ["Fe", "2a", 0, 0, 0.4904], ["Fe", "2b", 0.5, 0, 0], ["Fe", "4c", 0.2469, 0, 0.2401], ["Fe", "4d", 0, 0.2435, 0.2443], ["Fe", "4e", 0.5, 0.2459, 0.2429], ["Fe", "8f", 0.2473, 0.2479, 0.9938], ["Ir", "2b", 0.5, 0, 0.4835], ["Ir", "4c", 0.2469, 0, 0.748]], "relaxed_in": "r²SCAN", "starting_structure": "a calculated one from the Alexandria database"}, "values": {"filled_shells": {"Fe 3d": {"electrons_per_atom": 6.7, "centre_eV": -2.63, "lower_mark_eV": -4.8, "upper_mark_eV": -0.8}, "Ir 5d": {"electrons_per_atom": 8.0, "centre_eV": -3.49, "lower_mark_eV": -5.7, "upper_mark_eV": -0.9}}, "states_at_the_fermi_level_per_eV_per_atom": 0.41, "mean_states_per_eV_per_atom_in_ranges_from_the_fermi_level": {"−1.5 to 0 eV": 1.21, "−0.3 to 0 eV": 0.55, "0 to 0.3 eV": 0.39, "0 to 1.5 eV": 0.57}, "shares_at_the_fermi_level_percent": {"Fe 3d": 59, "Ir 5d": 25, "the rest": 16}, "states_at_the_fermi_level_per_eV_per_atom_of_its_element": {"Fe 3d": 0.3, "Ir 5d": 0.55}}, "ground_state": {"method": "r²SCAN", "program": "our DFT code", "energy_above_hull_meV_per_atom": 31, "magnetic_order": "ferromagnetic"}, "notes_on_the_results": {"notes": ["Within 1.5 eV of the Fermi level the density of states, per eV and atom and averaged over about 0.1 eV, is highest (1.62) at −1.30 eV. Within 1.5 eV of the Fermi level it is lowest (0.39) at +0.10 eV.", "The remaining notes are on the crystal's structure and ground state.", "The crystal lies 31 meV per atom above another structure of this formula, one built by analogy in space group P4/mmm."]}, "run_times": {"this_property": ["Our DFT code, r²SCAN single point with density of states (16 atoms, 6×6×6 k-mesh, 1,452-point k-mesh for the density of states, spin-polarised): 3.9 min on 16 vCPUs (AMD EPYC)."]}}